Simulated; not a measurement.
{"formula": "CaZr2Ni9", "space_group": "R-3m", "property": "plasma frequency and Fermi velocity", "method": {"name": "r²SCAN", "program": "The DFT code and BoltzTraP2 26.3.1", "known_error": "In our tests on 28 metals, its plasma frequencies missed the measured ones by 13% in the median and were mostly too high, most of all in the magnets Fe and FeSn, at 1.7 and 2.6 times the measured."}, "notes": ["BoltzTraP2 interpolated the bands from 1030 irreducible k-points. The sums over the Fermi surface are at 300 K, without spin–orbit coupling. The plasma frequency is Drude's, unscreened. All electrons are taken to have one mean free path λ, which isn't calculated. Correlations that make electrons heavier are left out.", "These are the figures of the magnetic order that is given, and can change much with that order."], "caution": "The crystal's structure or ground state is in some doubt; see the notes after the results.", "values": {"plasma_frequency_eV": 2.63, "rms_fermi_velocity_1e5_m_per_s": 2.06, "resistivity_times_mean_free_path_1e-16_ohm_m2": 16.7, "lowest_plasma_frequency_eV": 2.24, "highest_plasma_frequency_eV": 2.8, "resistivity_times_mean_free_path_along_best_axis_1e-16_ohm_m2": 15.4, "resistivity_times_mean_free_path_along_worst_axis_1e-16_ohm_m2": 20.2, "spin_polarisation_of_current_percent": -6}, "structure": {"cell": {"a": 4.865, "c": 23.535}, "sites": [["Ca", "3a", 0, 0, 0], ["Zr", "6c", 0, 0, 0.139], ["Ni", "3b", 0, 0, 0.5], ["Ni", "6c", 0, 0, 0.3335], ["Ni", "18h", 0.1641, 0.8359, 0.2485]], "relaxed_in": "r²SCAN", "starting_structure": "a calculated one from the Alexandria database"}, "ground_state": {"method": "r²SCAN", "program": "dft", "energy_above_hull_meV_per_atom": 48, "magnetic_order": "ferromagnetic", "kind_of_order_is_decided_in_this_method": false}, "notes_on_the_results": {"notes": ["The plasma frequency is 2.80 eV in the ab plane and 2.24 along c, with a root mean square of 2.63.", "The resistivity times λ is 15.4 × 10⁻¹⁶ Ω m² in the ab plane and 20.2 along c, with a harmonic mean of 16.7.", "The mean plasma frequency is 1.80 eV for the majority spin and 1.92 eV for the minority spin, which add in squares. In these sums the two spins have 0.21 and 0.62 states per eV and atom, with root-mean-square velocities of 2.79 and 1.75 × 10⁵ m/s. With one relaxation time, the current's spin polarisation is 6%, in favour of the minority spin.", "The remaining notes are on the crystal's structure and ground state.", "The magnetic order is undecided, since the lowest states are too close to rank with confidence. DFT often gives a metal weak moments that the real one lacks, so this one's may not be real."]}, "run_times": {"this_property": ["r²SCAN single point with band energies, 9 runs (12 atoms, 784 k-points, spin-polarised): from 33 s (bands at 58 k-points) to 1.8 min (bands at 343 k-points) on 16 vCPUs (Intel Xeon), summing to 9.6 min.", "BoltzTraP2, band interpolation and Boltzmann transport, 4 runs (12 atoms, 19 bands): from 6 s (58 irreducible k-points) to 12 s (1,030 irreducible k-points) on 4 vCPUs (AMD EPYC), summing to 35 s.", "Together these used 2.6 vCPU-hours."]}}